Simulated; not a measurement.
{"formula": "Li4HoEr3S8", "space_group": "R-3m", "property": "relaxed structure and formation energy", "method": {"name": "r²SCAN", "program": "our DFT code", "known_error": "On compounds of trivalent lanthanides with 4f in the core in our tests, it missed measured volumes by 1.5% and five formation enthalpies by 0.1 eV per atom on average. Its competing phases and elements may have used any of our builds. Put on one zero, their energies agreed within 0.13 meV per atom in nine of ten, but about one magnetic run in fifty ended in another state."}, "notes": ["A learned potential took the relaxation's first steps, and DFT finished it. No distortion of lower symmetry was looked for, except any that an order of spins or orbitals brings, so the crystal may be unstable against one.", "The hull is built from a list of measured and predicted phases of these elements, in the same method. Most of those were relaxed by a learned potential and then loosely by DFT, which in a few left the potential's cell as it was.", "A label such as Li1 counts that element's sites, in the structure's order.", "The formation energy is relative to bcc Li, hcp Ho (taken without spin, though weak 5d moments would lower that metal by about 20 meV per atom in r²SCAN with 4f frozen), hcp Er (taken without spin, though weak 5d moments would lower that metal by about 20 meV per atom in r²SCAN with 4f frozen) and orthorhombic S₈.", "Our list of phases has no other structure of this formula, so none was compared.", "Ho and Er are calculated as trivalent, with their 4f electrons held in the core, so those moments and levels are left out. Their PAW files are pslibrary's, regenerated with an added f projector that was set by agreement with VASP.", "Holding 4f in the core leaves false steps in formation energy from one lanthanide to the next. The energy above the hull mostly cancels these steps. A frozen 4f shell overstates the lanthanides' contraction. In our r²SCAN tests against measured cells, insulators' volumes were typically 2% too large with Pr or Nd and 1 to 2% too small with Dy to Tm, against 0.5% too large with Y, La or Lu.", "The gap in r²SCAN is usually too narrow, but the 4f levels that are left out, above all Pr's and Tb's, can really lie inside a wide gap, and make the real one narrower still."], "caution": "Some of these results are doubtful; see the notes after them.", "structure": {"cell": {"a": 7.738, "c": 18.474}, "sites": [["Li", "3a", 0, 0, 0], ["Li", "9e", 0.5, 0, 0], ["Ho", "3b", 0, 0, 0.5], ["Er", "9d", 0.5, 0, 0.5], ["S", "6c", 0, 0, 0.2492], ["S", "18h", 0.1662, 0.8338, 0.084]], "relaxed_in": "r²SCAN", "before_relaxation": {"source": "a calculated one from the Alexandria database", "space_group": "R-3m", "cell": {"a": 7.762, "c": 18.502}, "sites": [["Li", "3a", 0, 0, 0], ["Li", "9e", 0.5, 0, 0], ["Ho", "3b", 0, 0, 0.5], ["Er", "9d", 0.5, 0, 0.5], ["S", "6c", 0, 0, 0.2495], ["S", "18h", 0.1662, 0.8338, 0.0836]]}}, "values": {"formation_energy_eV_per_atom": -2.135, "energy_above_hull_meV_per_atom": 0, "band_gap_eV": 2.39, "density_g_per_cm3": 4.94, "volume_Å3_per_atom": 19.96, "magnetic_order_without_4f_moments": "none", "dimensions_of_bonding": 3, "is_polar": false, "nearest_neighbours_Å": {"Er–S": 2.7, "Ho–S": 2.71, "Li–S": 2.71}, "neighbours": {"Li1": "6 S at 2.71 Å [LiS₆ octahedron]", "Li2": "6 S at 2.72 Å [LiS₆ octahedron]", "Ho": "6 S at 2.71 Å [HoS₆ octahedron]", "Er": "6 S at 2.70 Å [ErS₆ octahedron]", "S1": "3 Er at 2.70 Å and 3 Li at 2.72 Å", "S2": "2 Er at 2.70 Å, 1 Ho at 2.71 Å and 3 Li (1 at 2.71 and 2 at 2.72 Å)"}, "shortest_distances_of_other_pairs_Å": {"Li–Ho": 3.8, "Li–Er": 3.8, "Li–Li": 3.87, "Ho–Er": 3.87, "Er–Er": 3.87}, "lowest_mixture_of_other_formulas": [{"formula": "LiErS2", "space_group": "R-3m", "share_of_atoms": 0.75, "formation_energy_eV_per_atom": -2.135, "structure_is_from": "the Materials Project"}, {"formula": "LiHoS2", "space_group": "R-3m", "share_of_atoms": 0.25, "formation_energy_eV_per_atom": -2.132, "structure_is_from": "the Materials Project"}], "energy_above_that_mixture_meV_per_atom": 0}, "notes_on_the_results": {"notes": ["Through its 6 S, Li1 shares edges with 6 Li and 6 Er, and corners with 6 Ho. Through its 6 S, Li2 shares edges with 6 Li, 2 Ho and 4 Er, and corners with 6 Er. Through its 6 S, Ho shares edges with 6 Li and 6 Er, and corners with 6 Li. Through its 6 S, Er shares edges with 6 Li, 2 Ho and 4 Er, and corners with 6 Li.", "No moments survive from a start with parallel spins.", "Whether the band gap is direct is left open, since the calculated cell is nearly 4 copies of a smaller one, whose bands it folds together."]}, "run_times": {"relaxation_and_ground_state": ["The learned potential PET-OMat, first guess at the structure, which DFT may not use (16 atoms): 8 s on 4 vCPUs (Intel Xeon).", "Our DFT code, r²SCAN single point, 2 runs (16 atoms): 10 s (3×3×3 k-mesh, spin-polarised) and 15 s (5×5×5 k-mesh) on 4 vCPUs (Intel Xeon).", "Our DFT code, r²SCAN relaxation (16 atoms, 3×3×3 k-mesh, 6 steps): 22 s on 4 vCPUs (Intel Xeon).", "Our DFT code, r²SCAN single point with band energies (16 atoms, 3×3×3 k-mesh, bands at 49 k-points): 7 s on 16 vCPUs (Intel Xeon).", "Our DFT code, r²SCAN single point with band energies (16 atoms, 3×3×3 k-mesh, bands at 15 k-points): 13 s on 4 vCPUs (Intel Xeon).", "Together these used 6.4 vCPU-minutes."]}}